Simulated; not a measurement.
{"formula": "Tb", "space_group": "P6_3/mmc", "property": "orbital make-up of the electronic states", "method": {"name": "r²SCAN, with Löwdin's projections of the states", "program": "our DFT code", "known_error": "In our tests on 61 crystals, our DFT code and VASP agreed within 0.05 eV on a centre and 1 point on a share nine times in ten, but another choice of orbitals often changes a share by 10 to 60% of itself, and typically moves a centre by 0.1 eV, or by 0.3 for an early metal's d and 0.7 for a metal's p."}, "notes": ["Our DFT code projects the states on free atoms' orbitals, made orthogonal by Löwdin's method, and our own script averages over energy, so counts and shares are approximate.", "The remaining notes are on the crystal's structure and ground state.", "Tb is calculated as trivalent, with its 4f electrons held in the core, so their moment and levels are left out. Its PAW file is pslibrary's, regenerated with an added f projector that was set by agreement with VASP.", "r²SCAN can give a metal moments that are too large, or that the real one lacks, and can choose the wrong order."], "caution": "The crystal's structure or ground state is in some doubt; see the notes after the results.", "structure": {"cell": {"a": 3.59, "c": 17.384}, "sites": [["Tb", "2b", 0, 0, 0.25], ["Tb", "4f", "1/3", "2/3", 0.0839]], "relaxed_in": "r²SCAN", "starting_structure": "a calculated one from the Materials Project"}, "values": {"filled_shells": null, "shares_at_the_fermi_level_percent": null}, "ground_state": {"method": "r²SCAN", "program": "our DFT code", "energy_above_hull_meV_per_atom": 0, "magnetic_order_without_4f_moments": "antiferromagnetic"}, "notes_on_the_results": {"notes": ["A run for this analysis departs from the ground state's: a moment differs by 0.21 μB. So one of the two isn't converged, or they are in different states. For that reason its figures, which follow, don't count as the crystal's values. Filled states per atom, of the shells that this analysis covers, with their centre, and in brackets their mean energies around the 10% and the 90% mark: Tb 5d, 2.1 electrons at −0.95 eV (−2.05 to −0.17). Energies are from the Fermi level, and states are counted down to −17 eV. A shell may have gaps between its marks, and a little weight in a distant band can pull either one far out. The d shell of Tb is wide enough to take in part of its neighbours' states, so its count can be too high.", "A run for this analysis departs from the ground state's: a moment differs by 0.21 μB. So one of the two isn't converged, or they are in different states. For that reason its figures, which follow, don't count as the crystal's values. States at the Fermi level, per eV and per atom of each element: Tb 5d 0.885. So the states there are 91% Tb 5d and 9% in other orbitals. The d shell of Tb is wide enough to take in part of its neighbours' states, so its share can be too high. All the states, of both spins, per eV and atom: 0.967 at the Fermi level. Below it they average 1.373 over 0.3 eV and 1.163 over 1.5 eV, and above it 1.340 and 1.441. Within 1.5 eV of the Fermi level, and averaged over about 0.1 eV, that density is highest (1.73) at +1.05 eV. It is lowest (0.94) at −1.10 eV.", "The remaining notes are on the crystal's structure and ground state.", "In its magnetic order, a distortion shifts atoms by up to 0.01 Å, which is averaged out in the structure that is given."]}, "run_times": {"this_property": ["Our DFT code, r²SCAN single point with density of states, 4 runs (12 atoms, 1,323-point k-mesh for the density of states, spin-polarised): from 1.8 min (363 k-points) to 6.0 min (867 k-points) on 16 vCPUs, summing to 13 min."]}}